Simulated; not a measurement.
{"kind": "a ferroelectric domain wall in a random alloy", "material": "Hf₀.₈₇₅Ti₀.₁₂₅O₂", "phase": "the polar orthorhombic phase (Pca2₁), with its long axis a, its polar and spacer layers of oxygen stacked along b, and its polar axis c. Its non-polar parent is taken as the cubic fluorite", "condition": "on its own relaxed lattice", "wall": "180° wall on (010), with the tetragonal pattern kept and the polar layers in register", "domains": "B is A under the operation (−a,b,−c) about a cation's site of the cubic fluorite. The tetragonal pattern is the oxygen columns' alternating shift along a.", "route": "As the wall moves, each oxygen stays within its own tetrahedron of cations.", "method": "Plane-wave PAW DFT at 0 K, with no applied field and no zero-point energy, in the DFT code, whose builds are named with the runs below. The main method is r²SCAN+rVV10, on whose forces the structures were relaxed. The periodic cell has 216 sites and two walls, and is 45 Å long. It holds one random arrangement (number 1), with the guests spread evenly over the planes, and its lattice is the single domain's, relaxed in the host's shape. The wall's energy is the mean of four walls, from two cells in which the domains have changed places, so that the alloy's local preference for either domain cancels. One wall was then put at four places, 5.0 Å apart, which climbing elastic bands join. The learned potential PET-MAD proposed starts and steps. It relaxed 6 shaken copies of each single domain, 11 of each place of the wall and several starting paths for each band, and DFT tried the lowest. A copy of a single domain in which a row had reversed wasn't counted, though in a rich alloy one can be lower. The values in r²SCAN, PBEsol, LDA and HSE06 are single points on the main method's structures, stretched as each one's lattice of the pure host is, which tend to agree better than separate relaxations would. At this wall the LDA can favour the form halfway through a step, where it usually has no point. So its barriers, which count from a band's ends, can lie far under its highest climbs, as they did by 21 to 69% in three alloys that are rich in Zr. In a rich alloy the pure host's stretch leaves the other methods under stress. The DFT code's energies are on a shifted 2×2×1 k-mesh, at a cutoff of 540 eV (510 in HSE06). Its search for lower electronic states was on for each of those points, which were closed shells, without spin. No mean is given in the LDA.", "numerical_checks": "One arrangement in a small cell is only a sample. Along one series of AlScN the wall's energy strayed from a smooth trend by up to about 20%. Barriers hold only for the cell that is named, since in AlN eight lone defects' effects on one changed by 100% of their mean size, on average, in a cell of twice the area.", "series": ["The 180° wall on (010), with the tetragonal pattern kept and the polar layers in register, moving so that each oxygen stays within its own tetrahedron of cations, in HfO₂ alloyed with Ti, in arrangement 1, changing the share of its Hf that is replaced", "The 180° wall on (010), with the tetragonal pattern kept and the polar layers in register, moving so that each oxygen stays within its own tetrahedron of cations, in HfO₂ with about 12% of its Hf replaced, in arrangement 1, changing the guests"], "lab_check": "No measured wall energy, barrier or binding energy was found for HfO₂ or ZrO₂, so these values are unchecked. Of the first twelve 180° walls calculated in Hf₀.₅Zr₀.₅O₂, the main method's lowest is the one that is locally Pbca, which is the one that has been imaged (PMC8814215). That is a weak test, since earlier calculations agree. A preprint's line scans find more La at two of HfO₂'s walls than in the domains (arXiv:2603.15041), and our mark, set beforehand, was that La paired with a vacancy binds by over 0.05 eV at more than half of the walls. It does so at four of the six that were calculated, one of them by only 0.07 eV, and the other two give no binding, since the vacancy hops. That too is weak, as it tests only a sign, and our rule for telling a hop was settled after those runs.", "wall_energy_mJ_per_m2": {"r²SCAN+rVV10": 309, "r²SCAN": 264, "PBEsol": 288, "LDA": 353, "HSE06": 232}, "mean_barrier_of_the_three_steps_in_both_directions_mJ_per_m2": {"r²SCAN+rVV10": 90, "r²SCAN": 90, "PBEsol": 87, "HSE06": 83}, "agreement": "The methods agree on the sign of the wall's energy, and span 34% of the largest value. The methods agree on the sign of the mean barrier to one step of the wall, and span 8% of the largest value.", "frame": "The wall lies in the xy plane, with the domain A above it and B below, and a step moves it upwards, so that B grows. From the non-polar parent, A's cations are shifted against its anions towards +x, and B's towards −x, and at a 90° wall both towards +z as well. A row is a line of atoms along x.", "steps": [{"band": 1, "cations_beside_the_oxygens_that_move": {"Hf": 7, "Ti": 1}, "barrier_upwards_and_downwards_eV": {"r²SCAN+rVV10": [0.248, 0.323], "r²SCAN": [0.242, 0.339], "PBEsol": [0.228, 0.315], "LDA": [0.228, 0.282], "HSE06": [0.213, 0.324]}}, {"band": 2, "cations_beside_the_oxygens_that_move": {"Hf": 7, "Ti": 1}, "barrier_upwards_and_downwards_eV": {"r²SCAN+rVV10": [0.387, 0.259], "r²SCAN": [0.399, 0.258], "PBEsol": [0.377, 0.241], "LDA": [0.35, 0.231], "HSE06": [0.384, 0.232]}}, {"band": 3, "cations_beside_the_oxygens_that_move": {"Hf": 7, "Ti": 1}, "barrier_upwards_and_downwards_eV": {"r²SCAN+rVV10": [0.206, 0.344], "r²SCAN": [0.194, 0.349], "PBEsol": [0.198, 0.336], "LDA": [0.207, 0.318], "HSE06": [0.15, 0.321]}}], "in_r²SCAN+rVV10": {"lattice_Å": {"a": 5.212, "b": 4.979, "c": 5.015}, "shift_between_the_domains_as_a_share_of_the_pure_host's": 0.984, "wall's_area_in_the_cell_Å2": 52.3, "pure_host's_wall_energy_mJ_per_m2": 420, "bonds_and_charges": {"about": "An ion's neighbours are the counter-ions within 1.27 times the mean of its three shortest bonds.", "in_a_single_domain": {"O": {"least_and_most_Bader_charge": [-1.38, -1.26]}, "Hf": {"ions_by_number_of_neighbours": {"7": 63}, "shortest_mean_longest_bond_Å": [2.004, 2.14, 2.305], "least_and_most_Bader_charge": [2.72, 2.74]}, "Ti": {"ions_by_number_of_neighbours": {"7": 9}, "shortest_mean_longest_bond_Å": [1.858, 2.074, 2.447], "least_and_most_Bader_charge": [2.36, 2.37]}}, "within_2.9_Å_of_the_walls": {"O": {"least_and_most_Bader_charge": [-1.38, -1.23]}, "Hf": {"ions_by_number_of_neighbours": {"6": 5, "7": 9}, "shortest_mean_longest_bond_Å": [1.991, 2.135, 2.506], "least_and_most_Bader_charge": [2.72, 2.75]}, "Ti": {"ions_by_number_of_neighbours": {"6": 2}, "shortest_mean_longest_bond_Å": [1.859, 1.993, 2.174], "least_and_most_Bader_charge": [2.36, 2.36]}}}}, "gap_on_the_k-mesh,_which_misses_Γ,_in_a_single_domain_and_with_the_walls_eV": {"r²SCAN+rVV10": [3.33, 3.34], "HSE06": [4.58, 4.58]}, "structure_in_r²SCAN+rVV10": {"about": "The atoms within 2.9 Å of the plane where the domains were joined, in Å.", "cell": [[5.015, 5.212, 0.0], [-5.015, 5.212, 0.0], [0.021, 0.044, 45.071]], "atoms": ["O 1.784 1.684 -2.820", "O -0.697 5.755 -2.709", "O 1.752 4.313 -2.263", "O 4.308 3.134 -2.167", "O 1.838 6.941 -2.881", "O -0.755 0.583 -2.859", "O -3.265 4.297 -2.275", "O -0.669 3.122 -2.171", "Hf 0.095 -0.243 -1.254", "Hf 2.534 2.594 -1.163", "Ti 0.172 4.860 -1.322", "Hf -2.486 2.615 -1.196", "O 1.179 1.077 -0.130", "O -1.431 6.816 0.312", "O 1.231 3.615 0.056", "O 3.676 4.217 0.013", "O 1.141 6.181 -0.301", "O -1.421 1.546 0.188", "O -3.790 3.592 0.074", "O -1.256 4.246 -0.093", "Hf -0.188 2.808 1.274", "Hf -2.584 5.225 1.188", "Hf -0.244 8.095 1.346", "Hf 2.308 5.240 1.178", "O 0.779 2.044 2.875", "O -1.857 6.140 2.895", "O 0.565 4.670 2.180", "O 3.081 3.502 2.424", "O 0.775 7.176 2.791", "O -1.768 0.915 2.806", "O -4.395 4.677 2.205", "O -1.848 3.529 2.268"]}, "run_times": ["r²SCAN+rVV10 relaxation of the unit cell, with starts or steps proposed by the learned potential PET-MAD, and its Berry phases (12 atoms): 73 s on 8 vCPUs (AMD EPYC).", "r²SCAN+rVV10 relaxations and elastic bands of a clean wall in the DFT code, with starts or steps proposed by the learned potential PET-MAD (108 atoms): 2,751 s on 8 vCPUs (AMD EPYC).", "r²SCAN+rVV10 single points, with a search for lower electronic states (108 atoms): 905 s on 8 vCPUs (AMD EPYC).", "r²SCAN+rVV10 relaxations of the alloy's two single domains, in the DFT code, with starts or steps proposed by the learned potential PET-MAD (216 atoms): 1,161 s on 16 vCPUs (AMD EPYC).", "r²SCAN+rVV10 relaxations of the alloy with the wall at one place, in the DFT code, with starts or steps proposed by the learned potential PET-MAD, 5 runs (216 atoms): 351 to 649 s each on 16 vCPUs (AMD EPYC).", "r²SCAN+rVV10 elastic bands of one step of the wall, in the DFT code, with starts or steps proposed by the learned potential PET-MAD, 3 runs (216 atoms): 2,334 to 3,573 s each on 16 vCPUs (AMD EPYC, Intel Xeon).", "r²SCAN+rVV10 single points, with a search for lower electronic states (216 atoms): 6,285 s on 16 vCPUs (Intel Xeon).", "r²SCAN relaxation of the unit cell, with starts or steps proposed by the learned potential PET-MAD, and its Berry phases (12 atoms): 61 s on 8 vCPUs (AMD EPYC).", "r²SCAN single points, with a search for lower electronic states (216 atoms): 3,679 s on 16 vCPUs (AMD EPYC).", "PBEsol relaxation of the unit cell, with starts or steps proposed by the learned potential PET-MAD, and its Berry phases (12 atoms): 63 s on 8 vCPUs (AMD EPYC).", "PBEsol single points, with a search for lower electronic states (216 atoms): 1,259 s on 16 vCPUs (Intel Xeon).", "LDA relaxation of the unit cell, with starts or steps proposed by the learned potential PET-MAD, and its Berry phases (12 atoms): 55 s on 8 vCPUs (AMD EPYC).", "LDA single points, with a search for lower electronic states (216 atoms): 1,138 s on 16 vCPUs (Intel Xeon).", "HSE06 relaxation of the unit cell, with starts or steps proposed by the learned potential PET-MAD (12 atoms): 63 s on 8 vCPUs (AMD EPYC).", "HSE06 single points, with a search for lower electronic states (216 atoms): 14,455 s on 32 vCPUs (Intel Xeon)."]}